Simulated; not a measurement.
{"formula": "Tl3VSe4", "space_group": "I-43m", "property": "dielectric response", "method": {"name": "r²SCAN perturbation theory for the field, and r²SCAN+rVV10 finite displacements for the vibrations, at 0 K", "program": "dft"}, "notes": ["The indices and the reflectance, at normal incidence, hold well below the gap and above the vibrations, and the polarisability is by Clausius and Mossotti's relation.", "Tensors have x along a and y in the plane of a and b, and a Born tensor is that of the atom at its site's listed position, with a row for each direction of the field.", "The listed frequencies are harmonic, at Γ and transverse, with each degenerate set given once. Stability away from Γ wasn't calculated.", "The static permittivity is for a cell that keeps its shape, so it leaves out any part from a piezoelectric strain.", "The values leave out spin–orbit coupling.", "The remaining notes are on the crystal's structure and ground state.", "The gap in r²SCAN+rVV10 is typically 20 to 30% too narrow, by our tests."], "structure": {"cell": {"a": 7.729}, "sites": [["Tl", "6b", 0, 0.5, 0.5], ["V", "2a", 0, 0, 0], ["Se", "8c", 0.1703, 0.1703, 0.1703]], "relaxed_in": "r²SCAN+rVV10", "starting_structure": "a calculated one from the Materials Project"}, "values": {"static_permittivity": 20.6, "electronic_permittivity": 8.59, "ionic_permittivity": 12.0, "refractive_index": 2.93, "principal_refractive_indices": [2.931, 2.931, 2.931], "birefringence": 0.0, "reflectance_below_the_gap": 0.241, "electronic_polarisability_Å3_per_formula_unit": 39.5, "static_permittivity_tensor": [[20.6, 0, 0], [0, 20.6, 0], [0, 0, 20.6]], "electronic_permittivity_tensor": [[8.59, 0, 0], [0, 8.59, 0], [0, 0, 8.59]], "born_charges_e": [{"site": "Tl", "mean": 2.25, "tensor": [[4.03, 0, 0], [0, 1.35, 0], [0, 0, 1.35]]}, {"site": "V", "mean": 1.18}, {"site": "Se", "mean": -1.98, "tensor": [[-1.98, -0.69, -0.69], [-0.69, -1.98, -0.69], [-0.69, -0.69, -1.98]]}], "infrared_active_frequencies_cm-1": [35, 66, 119, 376], "permittivity_that_each_adds": [0.19, 11.6, 0.0, 0.2], "other_optical_frequencies_cm-1": [31, 92, 99, 236], "highest_polar_longitudinal_frequency_cm-1": 381}, "measured": ["The measured highest Raman-active phonon that isn't an LO mode is 366 cm⁻¹, at 300 K, by Raman spectroscopy (quoted by Zeng et al., Physical Review B, 2021).", "A measured frequency includes anharmonicity, which a harmonic one leaves out, and a mode that the measurement doesn't see can lie higher.", "Measured: highest zone-centre phonon 365.9 cm⁻¹ (300 K, Raman)."], "ground_state": {"method": "r²SCAN+rVV10", "program": "dft", "energy_above_hull_meV_per_atom": 0, "magnetic_order": "none"}, "notes_on_the_results": {"notes": ["Of the 12.0 that the ions add to the mean permittivity, 11.6 comes from the vibration at 66 cm⁻¹ (kinetic energy 46% Tl and 45% Se). The lowest vibration that adds 0.1 or more is at 35 cm⁻¹ (90% Tl), and adds 0.19. The polar vibrations' mean frequency, weighted by what each adds and taken over inverse squares, is 65 cm⁻¹.", "The lowest optical vibration's kinetic energy is 79% Tl and 21% Se, and the highest one's 76% V and 24% Se."], "on_the_method": {"known_error": "In our tests against measurements, in r²SCAN, electronic permittivities over 5, in transition metals' compounds, were typically 16% too high (12 crystals), and static ones from 20 to 40 were 16% off (20, mostly measured at room temperature)."}}, "run_times": {"this_property": ["r²SCAN+rVV10 finite-difference Γ-point phonons with their ground state (8 atoms, 4×4×4 k-mesh): 24 s on 16 vCPUs (AMD EPYC).", "r²SCAN DFPT permittivity and Born charges with their ground state (8 atoms, 4×4×4 k-mesh, further k-points of its own for the field's response): 50 s on 4 vCPUs (AMD EPYC).", "Together these used 9.7 vCPU-minutes."]}}